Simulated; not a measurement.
{"formula": "MnO(PO4)", "space_group": "C2/c", "property": "a calculation that gave no result", "of": {"calculation": "magnetocrystalline anisotropy", "settings": {"functional": "r2SCAN", "self-consistent": false}}, "method": {"name": "magnetocrystalline anisotropy, for the crystal as relaxed in r²SCAN+U (U = 1.7 eV on Mn)", "program": "dft"}, "notes": ["The remaining notes are on the crystal's structure and ground state.", "A non-collinear magnetic order, of which none was calculated, may be lower.", "In our tests on oxides, the gap in r²SCAN with a U missed measured ones by 0.5 eV on average, and was about as often too wide as too narrow.", "r²SCAN+U can choose the wrong magnetic order, or give one to a crystal that really has none."], "caution": "The crystal's structure or ground state is in some doubt; see the notes after the results.", "structure": {"cell": {"a": 7.088, "b": 7.048, "c": 7.063, "beta": 119.26}, "sites": [["Mn", "4c", 0.25, 0.25, 0], ["P", "4e", 0, 0.1249, 0.25], ["O", "4e", 0, 0.6621, 0.25], ["O", "8f", 0.1052, 0.2627, 0.1598], ["O", "8f", 0.1717, 0.0041, 0.4333]], "relaxed_in": "r²SCAN+U (U = 1.7 eV on Mn)", "starting_structure": "a calculated one from the Open Quantum Materials Database"}, "ground_state": {"method": "r²SCAN+U", "program": "dft", "energy_above_hull_meV_per_atom": 165, "magnetic_order": "antiferromagnetic"}, "notes_on_the_results": {"notes": ["The anisotropy is not settled, since the spins' response to spin–orbit coupling comes out unstable. An unstable response may be the method's fault, or the calculated collinear order may be no minimum.", "The remaining notes are on the crystal's structure and ground state.", "In its magnetic order, a distortion shifts atoms by up to 0.01 Å, which is averaged out in the structure that is given."]}, "run_times": {"this_calculation": ["r²SCAN single point with force-theorem magnetic anisotropy, stopped by an error, 3 runs (28 atoms, 64 k-points, spin-polarised): 1.7 to 3.2 min each on 16 vCPUs (AMD EPYC), summing to 6.8 min."]}}